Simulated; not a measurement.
{"formula": "MnFe4B2P", "space_group": "I4/mcm", "property": "surface energy and work function", "of": {"face": "(1 1 0)", "terminations": ["2 Fe, with Mn2P2 at 0.64 Å beneath it as cut", "B, with Fe4B2 at 0.91 Å beneath it as cut"]}, "method": {"name": "r²SCAN on a slab", "program": "dft", "known_error": "In our r²SCAN tests on four faces of Fe and Ni, work functions were 0.25 to 1.0 eV too low, and Fe's mean surface energy matched measurement; other magnets' are untested."}, "notes": ["The slab was started in the crystal's magnetic order, and no other was tried at the face.", "The surface stress is rough: in our test on one face of a metal, it went from 0.8 to 1.9 N/m with the mesh and the thickness.", "The moments are sizes, for each element's outermost atoms, however deep those lie. Each is within a sphere whose radius is about 0.4 of its atom's shortest bond, so a change in that bond at the face changes the value by that alone.", "The cut breaks 35.0 Fe–Fe (2.63 to 2.91 Å), 15.0 Fe–B (2.15 to 2.21 Å), 10.0 Fe–P (2.34 Å), 10.0 Mn–B (2.21 Å) and 10.0 Mn–Fe (2.51 Å) bonds per nm², for the two new faces together.", "The slab's two sides differ, so its energy and stress are their means, and any pair of numbers is in the order of the terminations.", "The slab is bare and stoichiometric. A learned potential (PET-OMat) chose its cut and starting positions, from which r²SCAN relaxed it, with its middle held. A reconstruction may have been missed, and no other thickness was tried.", "The remaining notes are on the crystal's structure and ground state.", "r²SCAN puts the magnetic metals Cr, Fe and Co too low in energy beside many of their compounds, so one that has been made can seem unstable, most of all where that element is among its competing phases.", "r²SCAN can give a metal moments that are too large, or that the real one lacks, and can choose the wrong order."], "structure": {"cell": {"a": 5.515, "c": 10.255}, "sites": [["Mn", "4c", 0, 0, 0], ["Fe", "16l", 0.1686, 0.6686, 0.1407], ["B", "8h", 0.3829, 0.8829, 0], ["P", "4a", 0, 0, 0.25]], "relaxed_in": "r²SCAN", "starting_structure": "a calculated one from the Materials Project", "slab": {"atoms": 48, "thickness_A": 11.7, "surface_cell": {"a": 6.44, "b": 6.44, "gamma": 105.5}}}, "values": {"mean_surface_energy_J_per_m2": 2.27, "work_function_eV": [4.27, 5.05], "mean_tensile_surface_stress_averaged_over_directions_N_per_m": 3.3, "outer_atoms_move_out_from_slab_middle_A": [{"Fe": -0.2}, {"B": -0.15}], "moment_within_spheres_of_topmost_atoms_μB": [{"Fe": 2.32, "Mn": 3.38}, {"Fe": 2.42, "Mn": 2.66}], "their_moment_within_spheres_in_the_crystal_μB": [{"Fe": 2.19, "Mn": 2.69}, {"Fe": 2.19, "Mn": 2.69}]}, "ground_state": {"method": "r²SCAN", "program": "dft", "energy_above_hull_meV_per_atom": 38, "magnetic_order": "ferromagnetic"}, "notes_on_the_results": {"notes": ["Another cut of this face gives 2.28 J/m², as the mean of its two sides."]}, "run_times": {"this_property": ["The learned potential PET-OMat, first guess at the structure, which DFT may not use (16 atoms): 12 s on 4 vCPUs (AMD EPYC).", "The learned potential PET-OMat, screening and relaxations of candidate slabs, 3 runs (at most 96 atoms): from 85 s (1 face) to 2.5 min (13 faces) on 16 vCPUs, summing to 5.4 min.", "r²SCAN relaxation in a fixed cell, 6 runs (spin-polarised, cell with vacuum): from 39 s (32 atoms, 49 k-points, 6 steps) to 9.6 min (96 atoms, 28 k-points, 8 steps) on 16 vCPUs (AMD EPYC), summing to 22 min.", "r²SCAN single point, 11 runs (spin-polarised): from 62 s (32 atoms, 100 k-points, cell with vacuum) to 8.2 min (96 atoms, 50 k-points, cell with vacuum) on 16 vCPUs, summing to 32 min.", "Together these used 16 vCPU-hours.", "These runs were for 6 cuts of its faces together."]}}